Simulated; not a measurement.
{"property": "capture of carriers at a defect's level", "host": "4H-SiC", "formula": "SiC", "space_group": "P6_3mc", "defect": "Sc on a site of Si next to vanadium (V, which isn't a vacancy) on a site of Si", "symbol": "Sc_Si–V_Si", "level": "(+1/0)", "lies_on": "the quasi-cubic site of Si and the quasi-cubic site of Si", "series": ["Capture at the levels of Sc_Si–V_Si in 4H-SiC", "Capture at the (+1/0) level of Sc_Si in 4H-SiC, alone and with a neighbouring defect", "Capture at the (+1/0) level of V_Si in 4H-SiC, alone and with a neighbouring defect"], "method": "Every value is calculated by DFT, and not measured, in our plane-wave PAW DFT code. Each is under its method's name: the screened hybrid HSE06; DD-r²SCAN, which is r²SCAN with a share of 1/ε∞ = 0.151 of unscreened exact exchange; the middle-range hybrid HISS; or plain r²SCAN, whose gap is too narrow. The cell has 160 sites, on r²SCAN's lattice, with a shifted 2×2×2 k-mesh and smooth cutoffs centred on 390 eV (HSE06, DD-r²SCAN, HISS and r²SCAN). Each charge's start came from a search of many sites, shapes and spins in r²SCAN and HSE06, on an earlier build. HSE06 relaxed those starts. To find two states that a downhill path joins, one charge's structure is then given the other charge and relaxed. Each method relaxed both states at those spins, and followed each along the line through the minima, with closed shells kept unpolarised. Lower electronic states were searched for at both minima's structures, and not at the other points. The points take a looser SCF tolerance than the default, which moved a test's energy by under 0.2 meV. Where the carrier leaves its orbital on the defect, the difference of the two curves is extended as a straight line. Levels have Kumagai and Oba's correction (Phys. Rev. B 89, 195205), and count from that method's own band edges. The ions beyond the cell are added, as a second vibration that a point charge displaces, to the relaxation energies, Huang–Rhys factors, light, barriers and cross-sections. Cross-sections follow Alkauskas, Yan and Van de Walle (Phys. Rev. B 90, 075202), on each method's anharmonic curves. All take HSE06's electron–phonon coupling with the bands within 26 meV of the edge, uncorrected for the cell's charge, and a point charge's Sommerfeld factor at HSE06's harmonic mean mass. That analysis is by our own code. There is no spin–orbit coupling, dispersion term, vibrational entropy or narrowing of the gap by vibrations.", "lab_check": {"result": "This kind missed most of the marks that were set before it was compared with measurements. Only its levels passed. The figures are HSE06's, mostly for Si, Ge and GaN, and no gate oxide or silicon nitride was checked.", "levels": "Passed in HSE06 and DD-r²SCAN, and missed in the other two. 55 of 57 were found, and missed by 0.13 eV on average (10% of the gap), and by up to 0.67. DD-r²SCAN's missed by 0.13, HISS's by 0.18 and r²SCAN's by 0.28. Differences within a host missed by 0.14 eV, which is 90% of their mean size, though those over 0.2 eV had the right sign in 93% of pairs. The only three in oxides (Ga₂O₃ and ZnO) were all about 0.4 eV too shallow (34 to 71% of their depth). HSE06's gaps of GaN and AlN are 8% too narrow, and the other hybrids' 5 to 16% too wide. Oxides' gaps may be further off.", "relaxation_energies": "Missed. 20 were too large by 0.17 eV on average (53% of the measured mean), as an offset and not a factor, and the other hybrids' were larger still. In GaN about 0.07 eV of that comes from how the measured ones are defined. Changes within a host were good to 28%, and those over 0.1 eV had the right sign in 96% of pairs. Ten phonon energies were 37% too low, largely as they leave out the ions beyond the cell.", "light": "Missed. All 16 energies were too low, by 0.45 eV on average (17%; DD-r²SCAN's missed by 12% and HISS's by 11%) and by up to 1.3 in ZnO, though changes over 0.2 eV within a host all had the right sign. Ten widths in GaN were within 11% on average, but their order was unreliable.", "cross_sections": "Missed badly. 30 of 44 got a value. The 16 that release under three times their relaxation energy were off by a median factor of 10, and by up to 10⁵. The other 14 were off by a median factor of about 6,000, and by up to 10¹⁰ or more, nearly all too low, as were all 7 at attractive centres.", "barriers": "Missed. The cross-sections' own had a value for only 11, which missed by 0.02 eV on average, or as much as their size. Of the 16 classical barriers on the curves, 8 were under 0.1 eV, and the rest were 0.12 to 2.3 eV. So a high barrier or a small cross-section here doesn't show that the real capture is slow."}, "known_error": "A random sample, of 69 levels of 25 defects, was repeated in HSE06 in a cell about twice as large, at one k-point. In gaps over 2 eV the levels moved by 0.3% of the gap on average, the relaxation energies by 1.5% of their mean and the barriers by 5% of theirs. In narrower gaps those were 1.3%, 7% and 27%, the last mostly in a few cases. Cross-sections typically moved under twofold, but at worst by over 10⁵ (in Ge). By the later, fuller set of those repeats, about one in nine distances between the minima, and one in seven Huang–Rhys factors, moved by 10% or more. Searching 26 crossings in all coordinates changed their barriers by about 20% of their mean, and lowered 5 by over 0.1 eV. In a small cell, VASP's HSE06 repeated 172 sums of the two relaxation energies to 0.3% of their mean in the wider gaps, and to 0.5% in the narrower. In one more it ended in another electronic state, and was 55% higher. A barrier that rests on an extended curve is rough. Searching 61 defects again, with three times the random moves, found a lower state at 7 of their 183 stable charges (4%).", "definitions": "Q is the mass-weighted distance along the straight line from the higher charge's minimum (x = 0) to the lower's (x = 1). A charge's relaxation energy is its energy at the other's structure above its own minimum. Its phonon energy is from the cell's curvature along Q about that minimum, and its Huang–Rhys factor counts the phonons in its relaxation. A barrier on the curves is the least classical energy at which the two states meet, with the carrier at its band's edge. Tunnelling or a crossing off the line can make a real activation energy far lower, and a repulsive centre's field adds to it. Marcus's is (released − λ)²/4λ, for the mean relaxation energy λ, where the two are within twofold. A capture is inverted if it releases more than the final charge's relaxation energy. Light's energies are vertical ones, between the level and that band's edge. They're given where they lie in the gap and both charges keep the carrier on the defect, and don't show that it glows. A width is at half height, for a Gaussian. It takes one vibration along the line for all those in the cell, and so is narrower than they would give wherever soft and stiff ones both take part. A cross-section is for direct capture by many phonons alone, into one final structure, and is the coefficient over √(3kT/m), with the density-of-states mass. It leaves out capture through excited or hydrogen-like states, other vibrations, Auger capture and light, so a real one can be far larger. The carrier is taken to be in its band, though many oxides trap holes by themselves. A host's atom between the sites, with an empty site beside it, has sometimes just swung aside by about 1 Å, with its bonds whole. A small v is a vacancy.", "notes_with_values_in_HSE06_unless_they_name_another_method": ["Some of these results are doubtful; see the notes after them."], "band_gap_eV": {"HSE06": 3.14, "DD-r²SCAN": 3.5, "HISS": 3.68, "r²SCAN": 2.61}, "level_above_valence_band_eV": {"HSE06": 0.09, "DD-r²SCAN": 0.26, "HISS": 0.32, "r²SCAN": -0.15}, "distance_between_the_minima_u½Å": {"HSE06": 1.07, "DD-r²SCAN": 1.08, "HISS": 1.09, "r²SCAN": 0.93}, "longest_move_of_an_atom_Å": {"HSE06": 0.14, "DD-r²SCAN": 0.14, "HISS": 0.14, "r²SCAN": 0.12}, "part_of_each_relaxation_energy_from_ions_beyond_the_cell_eV": 0.09, "states": [{"charge": 1, "net_spin_μB": 1, "structure_in_HSE06": "One Sc lies on a 4-fold site of Si, with 5 C at 2.08 to 2.94 Å. One V lies on a 4-fold site of Si, with 4 C at 1.82 to 1.93 Å. Those two atoms are 3.16 Å apart.", "relaxation_is_a_rough_one_from_an_extended_curve_in": "r²SCAN", "relaxation_energy_eV": {"HSE06": 0.34, "DD-r²SCAN": 0.38, "HISS": 0.49, "r²SCAN": 0.17}, "phonon_energy_meV": {"HSE06": 48, "DD-r²SCAN": 50, "HISS": 54, "r²SCAN": 36}, "Huang_Rhys_factor": {"HSE06": 6.0, "DD-r²SCAN": 6.5, "HISS": 8.1, "r²SCAN": 3.1}}, {"charge": 0, "net_spin_μB": 0, "structure_in_HSE06": "One Sc lies on a 4-fold site of Si, with 4 C at 2.10 to 2.15 Å. One V lies on a 4-fold site of Si, with 4 C at 1.81 to 1.93 Å. Those two atoms are 3.10 Å apart.", "relaxation_energy_eV": {"HSE06": 0.45, "DD-r²SCAN": 0.47, "HISS": 0.53, "r²SCAN": 0.33}, "phonon_energy_meV": {"HSE06": 52, "DD-r²SCAN": 53, "HISS": 56, "r²SCAN": 48}, "Huang_Rhys_factor": {"HSE06": 7.7, "DD-r²SCAN": 8.0, "HISS": 8.6, "r²SCAN": 5.7}}], "electron_capture": {"reaction": "Sc_Si–V_Si(+1) + e⁻ → Sc_Si–V_Si(0)", "centre": "attractive", "energy_released_eV": {"HSE06": 3.05, "DD-r²SCAN": 3.24, "HISS": 3.36, "r²SCAN": 2.76}, "barrier_rests_on_an_extended_curve_in": "r²SCAN", "barrier_on_the_curves_eV": {"HSE06": "over 2.5", "DD-r²SCAN": "over 2.5", "HISS": "over 2.5", "r²SCAN": "over 2.5"}, "Marcus's_barrier_eV": {"HSE06": "over 2.5", "DD-r²SCAN": "over 2.5", "HISS": "over 2.5", "r²SCAN": "over 2.5"}, "emitted_light_eV": {"HSE06": 2.6, "DD-r²SCAN": 2.77, "HISS": 2.83, "r²SCAN": 2.43}, "its_width_at_0_K_eV": {"HSE06": 0.41, "DD-r²SCAN": 0.42, "HISS": 0.44, "r²SCAN": 0.38}, "doubts_on_the_cross_section": "In HSE06 the capture releases over three times its relaxation energy, where one vibration gives far too little, and other routes usually take over. An attractive centre often captures much faster through its hydrogen-like states.", "direct_multiphonon_cross_section_at_300_K_cm²": {"HSE06": "under 1e-24", "DD-r²SCAN": "under 1e-24", "HISS": "under 1e-24", "r²SCAN": "under 1e-24"}, "in_HSE06": {"coupling_eV_per_u½Å": 0.035, "coupling_taken_at": "Sc_Si–V_Si(+1)", "Sommerfeld_factor_at_300_K": 9.5}}, "hole_capture": {"reaction": "Sc_Si–V_Si(0) + h⁺ → Sc_Si–V_Si(+1)", "centre": "neutral", "energy_released_eV": {"HSE06": 0.09, "DD-r²SCAN": 0.26, "HISS": 0.32, "r²SCAN": -0.15}, "barrier_rests_on_an_extended_curve_in": "DD-r²SCAN", "barrier_on_the_curves_eV": {"HSE06": 0.06, "DD-r²SCAN": 0.01, "HISS": 0.02}, "Marcus's_barrier_eV": {"HSE06": 0.06, "DD-r²SCAN": 0.02, "HISS": 0.02, "r²SCAN": 0.16}, "absorbed_light_that_frees_the_carrier_eV": {"HSE06": 0.54, "DD-r²SCAN": 0.73, "HISS": 0.85, "r²SCAN": 0.18}, "direct_multiphonon_cross_section_at_300_K_cm²": {"HSE06": 1.9e-15, "DD-r²SCAN": 1.1e-14, "HISS": 9.5e-15, "r²SCAN": 5.1e-18}, "its_range_among_the_hybrids_in_decades": 0.8, "in_HSE06": {"coupling_eV_per_u½Å": 0.061, "coupling_taken_at": "Sc_Si–V_Si(+1)", "Sommerfeld_factor_at_300_K": 1.0, "coefficient_at_300_K_cm³_per_s": 1.7e-08, "cross_section_cm²": {"150 K": 2.1e-15, "450 K": 1.9e-15}, "its_activation_energy_near_300_K_eV": 0.0}}, "agreement_between_methods": {"the_level_lies": {"in the gap's lower half": "HSE06, DD-r²SCAN and HISS", "outside the gap": "r²SCAN"}, "the_lower_barrier_on_the_curves_is": {"the hole's": "HSE06, DD-r²SCAN, HISS and r²SCAN"}, "the_electron's_capture_is": {"inverted": "HSE06, DD-r²SCAN, HISS and r²SCAN"}, "the_hole's_capture_is": {"not inverted": "HSE06, DD-r²SCAN, HISS and r²SCAN"}, "range_of_λ_among_the_hybrids_as_percent_of_its_mean": 26}, "atoms_in_HSE06": {"orbital_that_takes_the_carrier": "By Löwdin's projections at x = 0.5 and one k-point, which can make like atoms differ, it has 45% on C7 (mostly p), 12% on Sc1 (mostly d), 6% on C11 (mostly p) and 6% on C10 (mostly p), and 7% on the half of the atoms that is furthest from the defect.", "bonds_and_near_distances_that_change_most_Å_from_+1_to_0": ["C7–Sc1 2.165 → 2.100", "C8–Sc1 2.940 → 2.998", "Si1–C7 1.882 → 1.833", "C7–Si2 1.867 → 1.827", "C7–Si3 1.868 → 1.829", "C9–Si2 1.871 → 1.897"], "columns": "atom | place at x = 0, in Å from the defect's middle | move to x = 1, in Å | moments at x = 0 and 1, in μB | Bader charges likewise", "nearest_atoms": ["Sc1 | 0.81 1.35 -0.06 | -0.05 -0.04 0.04 | 0.13 0.00 | 1.80 1.80", "V1 | -0.81 -1.35 0.06 | 0.00 -0.01 0.00 | 0.00 0.00 | 1.73 1.71", "C1 | 0.75 -0.71 -0.62 | -0.01 -0.04 -0.01 | 0.01 0.00 | -2.22 -2.20", "C2 | -0.79 -3.18 -0.55 | 0.00 -0.01 0.00 | 0.00 0.00 | -2.46 -2.47", "C3 | -0.78 -1.33 1.99 | 0.00 0.00 0.00 | 0.00 0.00 | -2.47 -2.48", "C4 | -2.37 -0.41 -0.57 | 0.00 0.01 -0.01 | 0.00 0.00 | -2.48 -2.49", "C5 | -0.95 2.32 -0.60 | -0.02 0.01 -0.01 | 0.01 0.00 | -2.73 -2.76", "C6 | 0.77 1.34 2.08 | 0.00 0.00 0.04 | 0.00 0.00 | -2.74 -2.77", "C7 | 2.61 2.41 -0.65 | -0.12 -0.07 0.04 | 0.44 0.00 | -2.35 -2.77", "C8 | 0.76 1.34 -3.00 | 0.00 0.00 -0.01 | 0.02 0.00 | -2.82 -2.83", "Si1 | 2.35 2.26 -2.51 | -0.01 0.00 0.07 | 0.04 0.00 | 2.85 2.87", "Si2 | 3.92 1.32 0.11 | -0.04 0.05 -0.04 | 0.04 0.00 | 2.86 2.88", "Si3 | 2.31 4.09 0.11 | 0.02 -0.06 -0.04 | 0.04 0.00 | 2.86 2.88", "C9 | 3.84 1.34 1.98 | 0.00 0.00 -0.01 | 0.00 0.00 | -2.86 -2.86", "C10 | 5.41 2.23 -0.55 | 0.01 -0.01 0.01 | 0.06 0.00 | -2.81 -2.86", "C11 | 3.86 4.92 -0.55 | 0.00 0.01 0.01 | 0.06 0.00 | -2.80 -2.86"]}, "curves_in_HSE06": {"columns": "x | Q in u½Å | the cell's energy in eV above its own minimum, of Sc_Si–V_Si(+1) | of Sc_Si–V_Si(0). Brackets mark a point that the curve leaves out, as one charge's electrons are changing their state there or before it, and a dash one that wasn't obtained.", "points": ["-2.81 | -3.02 | 2.586 | 4.729", "-2.05 | -2.21 | 1.395 | 3.150", "-1.35 | -1.45 | 0.603 | 1.920", "-0.68 | -0.73 | 0.150 | 1.000", "0.00 | 0.00 | 0.000 | 0.361", "0.25 | 0.27 | 0.019 | 0.204", "0.50 | 0.54 | 0.074 | 0.091", "0.75 | 0.81 | 0.157 | 0.023", "1.00 | 1.07 | (0.252) | 0.000", "1.62 | 1.74 | (0.464) | 0.141", "2.27 | 2.44 | – | 0.601", "2.94 | 3.16 | – | 1.400", "3.65 | 3.92 | – | 2.599"]}, "host_crystal": {"primitive_cell_Å": ["3.0779 0.0000 0.0000", "-1.5390 2.6655 0.0000", "0.0000 0.0000 10.0772"], "supercell_matrix": [[0, 4, 0], [2, -1, -1], [-5, -2, 0]], "nearest_image_Å": 12.3, "means_over_directions_in_r²SCAN": {"optical_permittivity": 6.64, "static_permittivity": 10.0, "mean_longitudinal_optical_phonon_meV": 121}, "masses_of_one_band_and_valley_in_HSE06": {"electron": {"density_of_states": 0.35, "harmonic_mean": 0.34}, "hole": {"density_of_states": 1.6, "harmonic_mean": 0.68}}}, "notes_on_the_results": {"notes_with_values_in_HSE06_unless_they_name_another_method": ["This Sc_Si–V_Si(0) lies 0.04 eV above the lowest that was found at that charge, which lies on the hexagonal site of Si and the quasi-cubic site of Si. The level between the two charges' lowest states, which needs a change of site, is at 0.05 eV from the valence band's edge.", "In HSE06 and DD-r²SCAN the curves leave out one or more points at or between the minima, from where the energy or slope breaks from their trend, so barriers beyond that are less sure.", "In r²SCAN the level lies outside the gap, so one of the two charges would give up its carrier to a band."]}, "run_times": ["HSE06 relaxation and search for lower electronic states in our DFT code, 3 runs (160 atoms): 22 to 24 s each on one H100.", "HSE06 in our DFT code: both charges' relaxations, the points of both curves, and the searches for lower electronic states (160 atoms): 162 s on one H100.", "HSE06 relaxation of the perfect supercell, and band edges in the primitive cell, in our DFT code (160 atoms): 12 s on one H200.", "HSE06 electron–phonon couplings with the band edges in our DFT code (160 atoms): 108 s on one H100.", "DD-r²SCAN in our DFT code: both charges' relaxations, the points of both curves, and the searches for lower electronic states (160 atoms): 190 s on one H100.", "DD-r²SCAN relaxation of the perfect supercell, and band edges in the primitive cell, in our DFT code (160 atoms): 15 s on one H100.", "HISS in our DFT code: both charges' relaxations, the points of both curves, and the searches for lower electronic states (160 atoms): 219 s on one H100.", "HISS relaxation of the perfect supercell, and band edges in the primitive cell, in our DFT code (160 atoms): 33 s on one H200.", "r²SCAN in our DFT code: both charges' relaxations, the points of both curves, and the searches for lower electronic states (160 atoms): 834 s on 32 vCPUs (AMD EPYC 9755).", "r²SCAN relaxation of the perfect supercell, and band edges in the primitive cell, in our DFT code (160 atoms): 17 s on 32 vCPUs (AMD EPYC)."]}